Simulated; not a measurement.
{"formula": "La2Zr2O7", "space_group": "C2/m", "property": "point defect", "of": {"defect": "Zr on La's site"}, "method": {"name": "r²SCAN supercell at one k-point, searched from several starting structures in PBEsol, relaxed in VASP, given its energies by single points in our DFT code, corrected for its size, and set against HSE06's band edges", "program": "VASP 6.6.1 for the supercells' structures, with our DFT code for their energies, our DFT code for the band edges and the permittivity, and pydefect 0.10.1 for the correction", "known_error": "This sort of defect wasn't checked systematically, but donors' levels deeper than 0.1 eV were 0.4 eV from measured ones on average, and anion vacancies' 0.6 eV; formation energies were 0.5 eV off for Schottky and Frenkel pairs, nearly all in halides, and a like calculation of neutral oxygen vacancies was 0.8 eV off. All those tests but the oxygen vacancies' had VASP's energies for the supercells, and not our DFT code's. The cells weren't relaxed again in our DFT code, which would usually change the energies only slightly. A capture's relaxation and emission peak are more sensitive to that."}, "notes": ["Charges from +1 to −3 were calculated, in a supercell of 55 atoms whose images lie 9.9 Å apart. There, at one mean-value k-point, away from Γ, VASP relaxed 21 defect structures with PBEsol, and then, with r²SCAN, the best at each charge that the defect held. A relaxation stops, often at its first step in the second functional, once it is predicted to gain under 4 meV more in the first or 8 meV in the second, and that gain is counted. One that runs out of steps may have up to 50 meV left. The size correction (after Kumagai and Oba) uses a static permittivity of 10.1 to 15.3 by axis.", "The remaining notes are on the crystal's structure and ground state.", "The gap in r²SCAN is typically 20 to 30% too narrow, by our tests."], "caution": "Some of these results are doubtful; see the notes after them.", "values": {"host_band_gap_eV": 5.64, "stable_charges": [1, 0], "further_charges_may_be_stable": true, "transition_levels": [{"charges": "+1/0", "above_valence_band_eV": 4.88, "below_conduction_band_eV": 0.76, "kind": "electron localised at the defect"}], "formation_energy_with_fermi_level_at_valence_band_top_eV": {"+1": -3.88, "0": 1.0, "-1": 6.88, "-2": 12.68, "-3": 18.4}, "formation_energy_with_fermi_level_in_mid_gap_eV": -1.06, "growth_for_these_energies": {"favours_the_defect": "most", "chemical_potentials_from_elements_at_0_K_eV": {"Zr": -0.4, "La": -1.24}, "in_equilibrium_with": ["the phases into which the crystal would decompose, in its place", "solid ZrO₂ from the Materials Project", "solid La₄Zr₃O₁₂ (structure by analogy)", "solid ZrO (structure by analogy)"]}, "opposite_growth": {"chemical_potentials_from_elements_at_0_K_eV": {"Zr": -9.03, "La": -7.72}, "in_equilibrium_with": ["the phases into which the crystal would decompose, in its place", "O₂ gas at 1000 K and 1 bar", "solid ZrO₂ from the Materials Project", "solid La₄Zr₃O₁₂ (structure by analogy)"], "adds_to_formation_energy_eV": 2.16}, "unpaired_electrons": {"+1": 0, "0": 1}, "capture_of_a_carrier": {"charge_before": 0, "captures": "hole", "zero_phonon_line_eV": 4.88, "relaxation_energy_eV": 1.06, "mean_phonon_energy_meV": 70, "huang_rhys_factor": 15.2, "classical_barrier_to_nonradiative_capture_eV": 3.43, "emission_peak_if_radiative_eV": 3.82, "emission_width_at_300_K_eV": 0.69}}, "structure": {"cell": {"a": 7.189, "b": 10.04, "c": 5.651, "beta": 100.51}, "sites": [["La", "4g", 0, 0.3072, 0], ["Zr", "4i", 0.2531, 0, 0.4023], ["O", "2c", 0, 0, 0.5], ["O", "4i", 0.4412, 0, 0.7195], ["O", "8j", 0.2327, 0.1642, 0.2057]], "relaxed_in": "r²SCAN", "starting_structure": "a calculated one from the Alexandria database"}, "ground_state": {"method": "r²SCAN", "program": "our DFT code", "energy_above_hull_meV_per_atom": 156, "magnetic_order": "none"}, "notes_on_the_results": {"notes": ["Aligned by the mean electrostatic potential, HSE06's valence-band top lies 0.69 eV below r²SCAN's, and its conduction-band bottom 0.34 eV above r²SCAN's, whose gap is 4.61 eV with the supercell's settings. Unless it is said below, a deep level stays put while those edges move, so its depth changes by that edge's shift.", "The formation energies and levels are from single points in our DFT code with r²SCAN, at the same k-point, on the structures that VASP relaxed: the perfect cell's and the defect's at charges of +1, 0, −1, −2 and −3, and also as the trapped electron distorts it. The elements' energies are our DFT code's too, as the chemical potentials are. The structures, the spins, the orbitals that decide which states count and the relaxation that follows a capture are VASP's. So are r²SCAN's own gap and band edges above, and the energy by which the perfect crystal traps a carrier, which therefore compares only roughly with the energies here.", "At the level (+1/0) the electron is localised on a single Zr (one with 6 O neighbours). Its energy is taken from the orbital that it fills, in the distorted cell with that orbital empty, since r²SCAN would spread it out, and moves with the conduction-band bottom from r²SCAN to HSE06. It isn't known whether the defect can turn negative, since no starting structure put a second electron into the first one's distortion.", "At a charge of +1, it has 6 O at 2.09 to 2.23 Å, where La had 6 O at 2.35 to 2.49 Å. At a charge of 0 the defect has the localised electron. 79% of its orbital is on one Zr. The Zr's 6 bonds to O, of 2.09 to 2.23 Å, lengthen by between 0.02 and 0.14 Å.", "At a charge of −1 it or the atoms near it can rearrange, but the best such structure that was found misses being stable by 0.24 eV where it comes nearest: it has 6 O at 2.07 to 2.21 Å, where La had 6 O at 2.35 to 2.49 Å.", "These energies put the crystal 99 meV per atom above its competing phases of other formulas, so it is taken as level with them, which narrows the chemical potentials' range or fixes them.", "At a charge of 0 the defect can capture a hole from the valence-band top, which frees 4.88 eV. The atoms then move, by 1.9 amu^½ Å in mass-weighted distance, and give 1.06 eV to phonons, so the emission peaks at 3.82 eV. Of that relaxation, 0.38 eV is the correction for the cell's size, mostly for the ions' polarisation beyond it. The motion and its forces are only those within the cell. By the forces that set off that motion, the phonons' mean energy is 70 meV, and so the Huang–Rhys factor is 15. That makes the band 0.64 eV wide at half its height in the cold, and 0.69 eV at 300 K. The two states' parabolas cross 3.4 eV up, which is the classical barrier to capture without light. Any error in HSE06's gap passes into these energies. Stiff modes rule the phonons' mean energy, so the Huang–Rhys factor is a lower bound. This isn't the light of a transition within Zr's own d or f shells, which wasn't calculated. The hole is taken from its band's edge, though by this method it first traps itself in this crystal, by 0.74 eV, which would lower the zero-phonon line by as much. In our tests in GaN, this method's emission peaks were 0.15 to 0.9 eV too low.", "Where Zr has a partly filled d or f shell, its levels are less sure, since r²SCAN misplaces such a shell. Much of the conduction-band bottom lies on La, whose 4f levels r²SCAN misplaces, so the defect's levels are less sure than usual.", "O₂ is taken as no richer than at 1000 K and 1 bar, and all else is at 0 K. With the Fermi level less than 3.88 eV above the valence-band top its energy is below zero, so it would form until it had pushed the Fermi level back. No growth is in equilibrium with so unstable a crystal. Its own atoms' chemical potentials are on average 0.10 eV higher than those that are used, and one element's may be many times that, which would shift the formation energies, but not the levels.", "Only the nearest neighbours are listed, so longer bonds may be left out. HSE06 often makes so wide a gap too narrow, by a few tenths of an eV or, in the widest, by over 2 eV, so levels may lie further from one edge or both than is given, and one just inside the true gap may be missed. The edges' error also passes into the formation energies of charged states, and of those with a shallow or localised carrier.", "The remaining notes are on the crystal's structure and ground state.", "The crystal lies 156 meV per atom above another structure of this formula, a measured one (COD 2002248) in space group Fd-3m."]}, "run_times": {"this_property": ["Our DFT code, r²SCAN single point (11 atoms, 48 k-points): 8 s on 4 vCPUs (AMD EPYC).", "Our DFT code, HSE06 single point with band energies (11 atoms, 30 k-points, bands at 3 k-points): 62 s on 16 vCPUs (AMD EPYC).", "Our DFT code, r²SCAN single point with band energies (11 atoms, 80 k-points, bands at 4 k-points): 9 s on 4 vCPUs (AMD EPYC).", "Our DFT code, r²SCAN DFPT Γ-point phonons, permittivity and Born charges with their ground state (11 atoms, 48 k-points, further k-points of its own for the field's response): 24 s on 16 vCPUs (AMD EPYC).", "pydefect, finite-size charge corrections, 30 runs: 1 to 4 s each on 4 vCPUs, summing to 69 s.", "Our DFT code, r²SCAN single point, 7 runs (55 atoms, 1 k-point): from 18 s (charged cell) to 53 s (spin-polarised, charged cell) on 4 vCPUs (Intel Xeon), summing to 3.7 min.", "Our DFT code, r²SCAN single point with band energies (11 atoms, 80 k-points, bands at 15 k-points): 19 s on 4 vCPUs (Intel Xeon).", "Its runs, timed or not, include those on the perfect crystal, and any on an element, but not those behind its hull of competing phases."]}}